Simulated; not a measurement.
{"material": "Pnma TiSi(210) on P6/mmm YB₂(10-11)", "family": "joints between two conductors", "design": {"substrate": "YB2", "film": "TiSi", "fit": 1}, "method": "One abrupt interface between two stoichiometric slabs in vacuum, at 0 K, with the film strained to the substrate. Indices are on the axes of each space group's standard setting. Each crystal was relaxed beforehand in r²SCAN+rVV10 in VASP. The learned potential PET-MAD ranked its faces and endings, and with D3 chose the arrangement, and but for magnetic metals and some other magnets set the film's thinning and inner displacements and each slab's far face, which DFT holds as they are. r²SCAN+rVV10 in our DFT code (PAW, 480 eV, dipole correction) relaxed up to 6 Å on each side of the interface, and the same atoms of each slab alone, for up to three pairs of endings. The values are those of the pair with the highest work of separation less the cost of its two cuts, which is the potential's less what the bare slabs gain in DFT.", "check_against_measurements": {"summary": "The works were compared with published values for 30 pairs. The 6 pairs of solid elements, whose values rest on estimated surface energies, were 0.27 J/m² off (root mean square), but the 24 of a metal on a carbide, nitride or boride, mostly measured as liquid drops and then raised by 28% (the median by which the solid metals' calculated surface energies exceed their liquids' measured surface tensions), were 1.3 J/m² too high on average, and their differences hardly beat predicting none (1.15 against 1.26 J/m²). The work functions of 41 faces, nearly all of elements, were 0.31 eV off, and 0.11 eV too low on average. Works between other compounds, and the distance, are unchecked. About a fifth of the library was added after this comparison: most of its magnets, ordered alloys and semimetals, every crystal of over 24 atoms, and those with Pr, Nd or a noble gas.", "properties": {"work of separation": {"bar": "missed, with an error in a change of 1.18 J/m², against a bar of 0.45 and 1.44 for predicting no change", "least_change_taken_as_resolved": "1.45 J/m²"}, "contact potential": {"bar": "missed, with an error in a change of 0.41 eV, against a bar of 0.30 and 0.82 for predicting no change", "least_change_taken_as_resolved": "0.45 eV"}}}, "warnings": ["Nothing tests how far the two crystals would react in time, or whether this interface could be grown. Other faces, endings or oxygen contents can give very different values."], "substrate": {"formula": "YB2", "space_group": "P6/mmm", "lattice_lengths_A": [3.296, 3.296, 3.86], "face": "(10-11)", "cells_in_the_ending": 1, "outer_planes_before_relaxing": "B, Y at 0.4 Å, B at 0.8 Å, B at 2.3 Å", "on_the_relaxed_bare_face": "each element's outermost atom lies at a depth of 0.0 Å for Y and 0.0 Å for B", "bare_work_function_eV": 3.3}, "film": {"formula": "TiSi", "space_group": "Pnma", "lattice_lengths_A": [6.5, 3.627, 4.988], "face": "(210)", "cells_in_the_ending": 1, "outer_planes_before_relaxing": "Ti₂Si₂, Ti₂Si₂ at 0.7 Å, Ti₂Si₂ at 2.5 Å", "on_the_relaxed_bare_face": "each element's outermost atom lies at a depth of 0.0 Å for Si and 0.4 Å for Ti", "note": "The lattice lengths are the unstrained crystal's, and the bare levels the strained film's.", "bare_work_function_eV": 4.48}, "fit": "2 cells of TiSi(210) on 6 of YB₂(10-11), with [1-20] along [10-1-2], in 94.9 Å² and 188 atoms; the film is strained by −0.9% and −1.4% in the plane and +0.5% along its normal", "values": {"work_of_separation_J_per_m2": 2.25, "shortest_distance_across_A": 2.06, "contact_potential_eV": 1.18}, "standard_errors": {}, "definitions": {"work_of_separation_J_per_m2": "The energy to part the interface into two relaxed slabs, with the film still strained.", "shortest_distance_across_A": "The shortest distance between an atom of the substrate and one of the film.", "contact_potential_eV": "The film's work function less the substrate's, on the bare faces that join."}, "search": ["the learned potential PET-MAD, with D3's dispersion, relaxed 32 placings, and has a work of separation of 2.74 J/m² for this one", "YB₂ ends, before relaxing and in one cell of its face, in B, Y at 0.4 Å, B at 0.8 Å, B at 2.3 Å", "TiSi ends, before relaxing and in one cell of its face, in Ti₂Si₂, Ti₂Si₂ at 0.7 Å, Ti₂Si₂ at 2.5 Å"], "other_endings": [], "bonding": "shortest distance across 2.06 Å (Si–B, the film's atom first); contacts within 1.17 times their covalent radii and 0.7 Å of both atoms' shortest: Si–B 6.3 per nm² at 2.06–2.25 Å, Ti–B 6.3 per nm² at 2.51–2.59 Å, Ti–Y 6.3 per nm² at 2.71–3.15 Å, Si–Y 8.4 per nm² at 2.75–2.96 Å", "structure": {"cell_A": [[0.0, 9.601, 0.0], [-9.887, 0.0, 0.0], [0.0, 0.0, 38.4]], "symbols": "B Y B B Y B B Y B B Y B B Y B B Y B B Y B B Y B B Y B B Y B B Y B B Y B B Y B B Y B B Y B B Y B B Y B B Y B B Y B B Y B B Y B B Y B B Y B B Y B B Y B B Y B B Y B B Y B B Y B B Y B B Y B B Y B B Y B B Y B B Y B B Y B Si Si Ti Ti Ti Ti Si Si Si Si Ti Ti Ti Ti Si Si Si Si Ti Ti Ti Ti Si Si Si Si Ti Ti Ti Ti Si Si Si Si Ti Ti Ti Ti Si Si Si Si Ti Ti Ti Ti Si Si Si Si Ti Ti Ti Ti Si Si Si Si Ti Ti Ti Ti Si Si Si Si Ti Ti Ti Ti Si Si Si Si Ti Ti Ti Ti Si Si", "substrate_atoms": 108, "positions_from_the_learned_potential_A": [[-6.59, 3.17, 7.08], [-4.94, 1.04, 7.04], [-4.94, 3.72, 7.55], [-6.59, 0.15, 9.09], [-6.59, 2.79, 9.53], [-4.94, 0.69, 9.81], [-4.94, 1.82, 11.39], [-4.94, 4.51, 11.77], [-6.59, 2.39, 12.15], [-6.59, 3.52, 13.68], [-4.94, 1.41, 14.06], [-4.95, 4.09, 14.45], [-6.59, 0.43, 15.99], [-6.59, 3.09, 16.41], [-4.93, 0.94, 16.78], [-4.89, 2.09, 18.28], [-6.7, 9.57, 18.66], [-6.72, 2.7, 19.04], [-8.24, 7.97, 7.08], [-6.59, 5.84, 7.04], [-6.59, 8.52, 7.55], [-8.24, 4.96, 9.09], [-8.24, 7.6, 9.53], [-6.59, 5.49, 9.81], [-6.59, 6.62, 11.39], [-6.59, 9.31, 11.77], [-8.24, 7.19, 12.15], [-8.24, 8.32, 13.68], [-6.59, 6.21, 14.06], [-6.59, 8.89, 14.45], [-8.23, 5.2, 15.97], [-8.23, 7.89, 16.35], [-6.6, 5.75, 16.79], [-6.63, 6.89, 18.28], [-8.3, 4.83, 18.71], [-8.38, 7.39, 18.94], [-3.29, 3.17, 7.08], [-1.65, 1.04, 7.04], [-1.65, 3.72, 7.55], [-3.3, 0.15, 9.09], [-3.3, 2.79, 9.53], [-1.65, 0.69, 9.81], [-1.65, 1.82, 11.39], [-1.65, 4.51, 11.77], [-3.3, 2.39, 12.15], [-3.3, 3.52, 13.68], [-1.65, 1.41, 14.06], [-1.66, 4.09, 14.43], [-3.3, 0.4, 15.97], [-3.31, 3.08, 16.35], [-1.66, 0.96, 16.68], [-1.63, 2.09, 18.1], [-3.23, 0.03, 18.71], [-3.16, 2.59, 18.92], [-4.94, 7.97, 7.08], [-3.3, 5.84, 7.04], [-3.29, 8.52, 7.55], [-4.94, 4.96, 9.09], [-4.94, 7.6, 9.53], [-3.3, 5.49, 9.81], [-3.29, 6.62, 11.39], [-3.3, 9.31, 11.77], [-4.94, 7.19, 12.15], [-4.94, 8.32, 13.68], [-3.3, 6.21, 14.06], [-3.31, 8.89, 14.44], [-4.95, 5.23, 15.99], [-4.95, 7.89, 16.41], [-3.3, 5.79, 16.71], [-3.23, 6.99, 18.26], [-4.83, 4.77, 18.66], [-4.82, 7.5, 19.03], [-9.88, 3.17, 7.08], [-8.24, 1.04, 7.04], [-8.24, 3.72, 7.55], [-9.89, 0.15, 9.09], [-0.0, 2.79, 9.53], [-8.24, 0.69, 9.81], [-8.24, 1.82, 11.39], [-8.24, 4.51, 11.77], [-9.89, 2.39, 12.15], [-0.0, 3.52, 13.68], [-8.24, 1.41, 14.06], [-8.22, 4.09, 14.45], [-9.88, 0.42, 15.92], [-9.88, 3.11, 16.31], [-8.23, 0.99, 16.71], [-8.31, 2.19, 18.27], [-9.84, 0.08, 18.48], [-0.08, 2.7, 18.88], [-1.65, 7.97, 7.08], [-9.89, 5.84, 7.04], [-9.89, 8.52, 7.55], [-1.65, 4.96, 9.09], [-1.65, 7.6, 9.53], [-0.0, 5.49, 9.81], [-9.89, 6.62, 11.39], [-9.89, 9.31, 11.77], [-1.65, 7.19, 12.15], [-1.65, 8.32, 13.68], [-9.89, 6.21, 14.06], [-9.88, 8.89, 14.43], [-1.65, 5.22, 15.92], [-1.65, 7.91, 16.31], [-9.88, 5.76, 16.68], [-0.02, 6.9, 18.1], [-1.7, 4.88, 18.49], [-1.57, 7.49, 18.88], [-3.78, 3.88, 31.36], [-2.77, 8.68, 31.36], [-2.65, 6.2, 30.91], [-3.9, 1.4, 30.91], [-6.34, 3.36, 30.48], [-5.15, 8.16, 30.47], [-5.17, 5.62, 30.62], [-6.32, 0.82, 30.62], [-3.85, 6.51, 28.75], [-2.7, 1.71, 28.75], [-2.69, 8.79, 28.67], [-3.86, 3.99, 28.67], [-6.37, 5.93, 28.15], [-5.12, 1.13, 28.15], [-5.26, 8.22, 27.97], [-6.23, 3.42, 27.97], [-3.8, 9.13, 26.35], [-2.74, 4.33, 26.35], [-2.67, 1.8, 26.21], [-3.87, 6.6, 26.21], [-6.35, 8.57, 25.71], [-5.14, 3.77, 25.71], [-5.22, 1.25, 25.58], [-6.27, 6.05, 25.58], [-3.76, 2.12, 23.91], [-2.77, 6.91, 23.86], [-2.63, 4.4, 23.76], [-3.91, 9.2, 23.82], [-6.32, 1.6, 23.3], [-5.17, 6.4, 23.31], [-5.15, 3.87, 23.22], [-6.34, 8.67, 23.22], [-3.83, 4.83, 21.44], [-2.74, 0.01, 21.53], [-2.71, 7.07, 21.05], [-3.77, 2.32, 21.32], [-6.4, 4.16, 21.16], [-5.1, 8.96, 21.16], [-5.38, 6.51, 20.72], [-6.1, 1.71, 20.71], [-8.72, 3.88, 31.36], [-7.71, 8.68, 31.36], [-7.59, 6.2, 30.91], [-8.84, 1.4, 30.91], [-1.4, 3.36, 30.48], [-0.2, 8.16, 30.47], [-0.22, 5.62, 30.62], [-1.38, 0.82, 30.62], [-8.79, 6.51, 28.75], [-7.64, 1.71, 28.75], [-7.63, 8.79, 28.67], [-8.8, 3.99, 28.67], [-1.42, 5.93, 28.15], [-0.18, 1.13, 28.15], [-0.31, 8.22, 27.97], [-1.29, 3.42, 27.97], [-8.74, 9.13, 26.35], [-7.69, 4.33, 26.35], [-7.62, 1.8, 26.21], [-8.82, 6.6, 26.21], [-1.4, 8.57, 25.71], [-0.2, 3.77, 25.71], [-0.28, 1.24, 25.54], [-1.32, 6.04, 25.54], [-8.71, 2.11, 23.86], [-7.73, 6.92, 23.91], [-7.58, 4.4, 23.82], [-8.86, 9.2, 23.76], [-1.37, 1.58, 23.18], [-0.23, 6.38, 23.18], [-0.21, 3.84, 23.19], [-1.39, 8.64, 23.19], [-8.75, 4.81, 21.53], [-7.65, 0.03, 21.45], [-7.72, 7.12, 21.32], [-8.77, 2.27, 21.03], [-1.32, 4.16, 21.07], [-0.27, 8.96, 21.08], [-0.22, 6.53, 20.29], [-1.4, 1.73, 20.3]], "relaxed_positions_A": [[-6.59, 3.17, 7.08], [-4.94, 1.04, 7.04], [-4.94, 3.72, 7.55], [-6.59, 0.15, 9.09], [-6.59, 2.79, 9.53], [-4.94, 0.69, 9.81], [-4.94, 1.82, 11.39], [-4.94, 4.51, 11.77], [-6.59, 2.39, 12.15], [-6.59, 3.52, 13.68], [-4.94, 1.41, 14.06], [-4.95, 4.09, 14.44], [-6.58, 0.42, 15.97], [-6.58, 3.09, 16.41], [-4.93, 0.96, 16.76], [-4.9, 2.1, 18.24], [-6.68, 9.56, 18.65], [-6.68, 2.7, 19.02], [-8.24, 7.97, 7.08], [-6.59, 5.84, 7.04], [-6.59, 8.52, 7.55], [-8.24, 4.96, 9.09], [-8.24, 7.6, 9.53], [-6.59, 5.49, 9.81], [-6.59, 6.62, 11.39], [-6.59, 9.31, 11.77], [-8.24, 7.19, 12.15], [-8.24, 8.32, 13.68], [-6.59, 6.21, 14.06], [-6.59, 8.89, 14.44], [-8.24, 5.21, 15.96], [-8.24, 7.9, 16.34], [-6.61, 5.76, 16.76], [-6.64, 6.9, 18.24], [-8.3, 4.82, 18.73], [-8.33, 7.4, 18.9], [-3.29, 3.17, 7.08], [-1.65, 1.04, 7.04], [-1.65, 3.72, 7.55], [-3.3, 0.15, 9.09], [-3.3, 2.79, 9.53], [-1.65, 0.69, 9.81], [-1.65, 1.82, 11.39], [-1.65, 4.51, 11.77], [-3.3, 2.39, 12.15], [-3.3, 3.52, 13.68], [-1.65, 1.41, 14.06], [-1.65, 4.09, 14.42], [-3.3, 0.41, 15.96], [-3.29, 3.1, 16.34], [-1.65, 0.96, 16.68], [-1.64, 2.08, 18.12], [-3.23, 0.02, 18.73], [-3.21, 2.6, 18.89], [-4.94, 7.97, 7.08], [-3.3, 5.84, 7.04], [-3.29, 8.52, 7.55], [-4.94, 4.96, 9.09], [-4.94, 7.6, 9.53], [-3.3, 5.49, 9.81], [-3.29, 6.62, 11.39], [-3.3, 9.31, 11.77], [-4.94, 7.19, 12.15], [-4.94, 8.32, 13.68], [-3.3, 6.21, 14.06], [-3.31, 8.89, 14.44], [-4.95, 5.22, 15.97], [-4.95, 7.89, 16.41], [-3.3, 5.8, 16.72], [-3.24, 6.97, 18.25], [-4.85, 4.76, 18.64], [-4.86, 7.5, 19.01], [-9.88, 3.17, 7.08], [-8.24, 1.04, 7.04], [-8.24, 3.72, 7.55], [-9.89, 0.15, 9.09], [-0.0, 2.79, 9.53], [-8.24, 0.69, 9.81], [-8.24, 1.82, 11.39], [-8.24, 4.51, 11.77], [-9.89, 2.39, 12.15], [0.0, 3.52, 13.68], [-8.24, 1.41, 14.06], [-8.23, 4.09, 14.44], [-9.89, 0.42, 15.91], [-9.88, 3.1, 16.33], [-8.23, 1.0, 16.71], [-8.29, 2.17, 18.25], [-9.85, 0.05, 18.48], [-0.06, 2.68, 18.9], [-1.65, 7.97, 7.08], [-9.89, 5.84, 7.04], [-9.89, 8.52, 7.55], [-1.65, 4.96, 9.09], [-1.65, 7.6, 9.53], [-0.0, 5.49, 9.81], [-9.89, 6.62, 11.39], [-9.89, 9.31, 11.77], [-1.65, 7.19, 12.15], [-1.65, 8.32, 13.68], [-9.89, 6.21, 14.06], [-9.88, 8.89, 14.42], [-1.64, 5.22, 15.92], [-1.66, 7.91, 16.33], [-9.88, 5.76, 16.68], [-0.01, 6.88, 18.12], [-1.69, 4.86, 18.49], [-1.59, 7.48, 18.9], [-3.78, 3.8, 31.37], [-2.77, 8.6, 31.37], [-2.65, 6.13, 30.92], [-3.9, 1.33, 30.92], [-6.34, 3.28, 30.49], [-5.15, 8.08, 30.49], [-5.17, 5.54, 30.63], [-6.32, 0.74, 30.63], [-3.85, 6.43, 28.76], [-2.7, 1.63, 28.77], [-2.69, 8.71, 28.68], [-3.86, 3.91, 28.68], [-6.37, 5.85, 28.16], [-5.12, 1.06, 28.16], [-5.26, 8.14, 27.98], [-6.23, 3.34, 27.98], [-3.8, 9.05, 26.37], [-2.75, 4.25, 26.37], [-2.67, 1.72, 26.22], [-3.87, 6.52, 26.22], [-6.35, 8.49, 25.72], [-5.14, 3.69, 25.72], [-5.22, 1.17, 25.59], [-6.27, 5.97, 25.59], [-3.77, 2.09, 23.93], [-2.77, 6.88, 23.89], [-2.62, 4.37, 23.75], [-3.92, 9.16, 23.82], [-6.33, 1.58, 23.31], [-5.16, 6.38, 23.31], [-5.14, 3.84, 23.22], [-6.35, 8.64, 23.22], [-3.83, 4.8, 21.42], [-2.73, 0.0, 21.52], [-2.68, 7.05, 21.12], [-3.79, 2.29, 21.32], [-6.41, 4.14, 21.16], [-5.09, 8.94, 21.15], [-5.35, 6.48, 20.73], [-6.13, 1.68, 20.72], [-8.72, 3.8, 31.37], [-7.71, 8.6, 31.37], [-7.59, 6.13, 30.92], [-8.85, 1.33, 30.92], [-1.4, 3.28, 30.49], [-0.21, 8.08, 30.49], [-0.22, 5.54, 30.63], [-1.38, 0.74, 30.63], [-8.8, 6.43, 28.76], [-7.64, 1.63, 28.77], [-7.63, 8.71, 28.68], [-8.8, 3.91, 28.68], [-1.43, 5.85, 28.16], [-0.18, 1.06, 28.16], [-0.32, 8.14, 27.98], [-1.29, 3.34, 27.98], [-8.75, 9.05, 26.37], [-7.69, 4.25, 26.37], [-7.62, 1.72, 26.22], [-8.82, 6.52, 26.22], [-1.41, 8.49, 25.72], [-0.2, 3.69, 25.72], [-0.29, 1.16, 25.55], [-1.32, 5.96, 25.55], [-8.72, 2.08, 23.88], [-7.73, 6.89, 23.93], [-7.57, 4.36, 23.82], [-8.87, 9.17, 23.75], [-1.38, 1.57, 23.19], [-0.22, 6.37, 23.19], [-0.21, 3.82, 23.19], [-1.4, 8.62, 23.19], [-8.76, 4.8, 21.52], [-7.66, 0.0, 21.43], [-7.7, 7.09, 21.31], [-8.81, 2.25, 21.1], [-1.35, 4.16, 21.09], [-0.25, 8.96, 21.09], [-0.24, 6.49, 20.31], [-1.38, 1.69, 20.32]], "largest_force_eV_per_A": 0.029}, "run_times": ["structure search with the learned potential PET-MAD and D3 (188 atoms): 268 s on 16 vCPUs (AMD EPYC).", "r²SCAN+rVV10 relaxation of a slab in our DFT code, 3 runs (80 to 188 atoms): 69 to 255 s each on 16 vCPUs (AMD EPYC, Intel Xeon).", "r²SCAN+rVV10 single point of a slab in our DFT code, 3 runs (80 to 188 atoms): 84 to 351 s each on 16 vCPUs (Intel Xeon)."]}